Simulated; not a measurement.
{"material": "amorphous Hf₀.₉Sc₀.₁O₁.₉₅ on InSb", "family": "amorphous insulators on silicon, germanium and other cubic channels", "design": {"channel": "InSb", "host": "Hf", "guest": "Sc", "share": 0.1, "nitrogen": 0}, "what": "band alignment of amorphous Hf₀.₉Sc₀.₁O₁.₉₅ and InSb(001), as the mean of 10 stacks", "method": "A stack is periodic, with two abrupt interfaces on InSb(001), and has no native oxide, interlayer, hydrogen or fixed charge. Both of the channel's faces end in In. The insulator has just enough extra anions to take the electrons of the faces' cut bonds. The insulator was melted and quenched between the faces by the learned potential PET-MAD, with every mass set to 25 u, under restraints that keep the channel whole, its back bonds free of anions, the anions apart and the film unpolarised. Then r²SCAN relaxed it for up to about eight steps at one k-point, with the channel's inner planes held, and lined up the two sides by the potentials at their atoms. The insulator's edges are medians over 6 cells of the glass alone, which PET-MAD quenched and r²SCAN relaxed. They are from PBE0 with 1/ε∞ of exact exchange, in one snapshot of PET-MAD's zero-point and 300 K vibrations. The channel's edges are HSE06's at r²SCAN's lattice, with the valence edge raised as spin–orbit coupling raises r²SCAN's. The code is our DFT code, but for the channel's lattice and spin–orbit shift and the glass's ε∞, which are VASP's. The optical permittivity is from r²SCAN in VASP.", "check_against_measurements": {"summary": "This method failed its check, against internal photoemission from one group on 12 channels and photoemission from seven groups on silicon. Between channels, a change in the insulator's conduction edge over the channel's valence edge was 0.68 eV off (root mean square), where 0.5 was allowed and predicting no change gives 0.70. A change of insulator was 0.69 eV off for electrons, against 0.64, and 0.87 for holes, against 0.92. Without silica, both were about twice as far off as predicting no change. Against internal photoemission, the conduction edges of insulators other than silica lay 0.5 eV too low on silicon, on average, and 0.5 eV too high on germanium. Barriers for holes were 0.7 eV too high on average, and Al₂O₃'s and HfO₂'s on silicon 0.9 to 2.3 eV too high. Nine of the alloy channels weren't compared, SiGe among them. The channel's gap, which the barrier for electrons subtracts, is unchecked, as are the density, the permittivity and the bonds.", "properties": {}}, "caveats": ["The potential feels no long-range field, and it sets where the ions near the interface end up, and so the interface's dipole. Melting eight pairs again in r²SCAN moved their mean barriers by up to 0.7 eV, and the standard errors leave that out.", "A stack has a gap if r²SCAN gives it over 0.3 eV at its one k-point. The others are averaged in, and the mean is unsound if they are the majority.", "By our own rule, a cell is partly crystallised if its cations' strongest Bragg peak is over half a perfect crystal's. Glassy ones have 0.15 to 0.4 of it, and some lie between.", "The hybrid's gaps of these glasses can miss those of real films by about 2 eV either way. Silica's is 9.9 eV against a measured 8.9 (Afanas'ev and Stesmans, 2000)."], "caution": "Some of these results are doubtful; see the notes after them.", "percent_of_stacks_with_a_gap": 100.0, "channel_gap_ev": 0.017, "values": {"electron_barrier_ev": 3.158, "hole_barrier_ev": 2.886, "insulator_gap_ev": 6.061, "density_g_cm3": 8.464, "optical_permittivity": 4.087}, "standard_errors_of_sampling": {"electron_barrier_ev": 0.075, "hole_barrier_ev": 0.083, "insulator_gap_ev": 0.1, "density_g_cm3": 0.106, "optical_permittivity": 0.057}, "standard_deviation_between_stacks_ev": 0.137, "with_the_glass_edges_from": {"r2scan": {"electron_barrier_ev": 2.547, "hole_barrier_ev": 2.021}, "hse06": {"electron_barrier_ev": 3.007, "hole_barrier_ev": 2.711}, "dielectric_dependent_pbe0_at_rest": {"electron_barrier_ev": 3.351, "hole_barrier_ev": 3.086}}, "partly_crystallised_but_counted_with_the_rest": {"stacks": "0 of 10", "cells_of_the_glass": "0 of 6"}, "definitions": "The barrier for holes is the channel's valence edge less the insulator's, and that for electrons is the insulator's conduction edge less the channel's. By our own rule, the glass's valence edge passes over one filled level for every 20 anions, which in oxides usually puts it 0.2 to 0.7 eV under the highest, and with nitrogen can put it further. Its conduction edge passes over up to as many empty levels that are spread over fewer than ten atoms.", "notes_on_the_results": {"caveats": ["The channel has next to no gap in this calculation, and any that the real one has would lower the barrier for electrons."]}, "run_times": ["r²SCAN and HSE06 on the channel's crystal in our DFT code (8 atoms): 59 s on 16 vCPUs (AMD EPYC).", "melt, quench and vibrations of the glass with PET-MAD, 6 runs (106 atoms): 2,211 to 2,326 s each on 4 vCPUs (AMD EPYC).", "r²SCAN relaxation of the glass in our DFT code, 6 runs (106 atoms): 157 to 809 s each on 16 vCPUs (AMD EPYC, Intel Xeon).", "levels of the glass in our DFT code, once with HSE06 and twice with dielectric-dependent PBE0, 6 runs (106 atoms): 526 to 819 s each on 16 vCPUs (AMD EPYC, Intel Xeon).", "melt and quench of the insulator on the channel with PET-MAD, 10 runs (277 atoms): 789 to 1,779 s each on 16 vCPUs (AMD EPYC, Intel Xeon).", "r²SCAN relaxation of the stack in our DFT code, 10 runs (277 atoms): 700 to 1,486 s each on 16 vCPUs (AMD EPYC, Intel Xeon)."]}